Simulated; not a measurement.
{"formula": "Cs2PaS3", "space_group": "C2/m", "property": "refractive index and optical absorption", "method": {"name": "r²SCAN+rVV10 by independent particles, moved to HSE06's gap, without excitons, local fields, phonons or spin–orbit coupling", "program": "dft", "known_error": "We have no test on magnets, and in our tests on 54 other crystals with direct gaps over 1.2 eV, it missed the refractive index measured below the gap by 3% on average."}, "notes": ["Spin–orbit coupling, which is left out, splits a partly filled f shell, and may change the gap and this spectrum markedly.", "The onsets share the error of HSE06's gap. We have no test on such magnets, and in our tests on four magnetic dioxides of actinides HSE06 missed the measured gap by 0.3 eV on average.", "Coordinates of k are in the reciprocal axes of the conventional cell.", "The remaining notes are on the crystal's structure and ground state.", "Few compounds of Pa have been made, so a missing competing phase is likelier than usual.", "A partly filled 5f shell has several states in r²SCAN, and a calculation can end in one that is up to 0.1 eV per atom above the lowest, with another gap and another ranking of the magnetic orders.", "r²SCAN puts the filled 5f levels of protactinium too high and the empty ones too low, so the real gap may be much wider than r²SCAN's.", "With spin–orbit coupling a gap in r²SCAN+rVV10 is usually too narrow, so it needn't be nearer the real one than the gap without.", "r²SCAN+rVV10 can choose the wrong magnetic order, or give one to a crystal that really has none."], "caution": "Some of these results are doubtful; see the notes after them.", "structure": {"cell": {"a": 7.557, "b": 13.015, "c": 8.425, "beta": 107.54}, "sites": [["Cs", "2a", 0, 0, 0], ["Cs", "2d", 0, 0.5, 0.5], ["Cs", "4g", 0, 0.3518, 0], ["Pa", "4h", 0, 0.1679, 0.5], ["S", "4i", 0.1717, 0, 0.6871], ["S", "8j", 0.2355, 0.1974, 0.305]], "relaxed_in": "r²SCAN+rVV10", "starting_structure": "a guess, made by putting other elements into another crystal's structure, and relaxing or resizing it with learned potentials"}, "values": {"refractive_index_at_long_wavelengths": 2.04, "electronic_permittivity": 4.17, "refractive_index_at_589_nm": 2.12, "refractive_index_at_589_nm_by_polarisation": {"perpendicular to the ab plane": 2.09, "along b": 2.13, "along a": 2.13}, "birefringence_at_long_wavelengths": 0.043, "birefringence_at_589_nm": 0.047, "abbe_number": null, "onset_of_direct_absorption_at_1_per_μm_eV": 2.74, "onset_above_band_gap_eV": 0.33, "onset_of_direct_absorption_at_10_per_μm_eV": 4.64, "direct_absorption_at_589_nm_per_μm": 0, "efficiency_of_an_ideal_solar_cell_0.5_μm_thick_by_direct_absorption_percent": 7.8}, "ground_state": {"method": "r²SCAN+rVV10", "program": "dft", "energy_above_hull_meV_per_atom": 0, "magnetic_order": "antiferromagnetic"}, "notes_on_the_results": {"notes": ["Every transition is moved up by 1.61 eV, which makes the least direct gap 2.44 eV, as in HSE06. The band gap in HSE06 is 2.41 eV, and without phonons nothing is absorbed between the two.", "The transition across r²SCAN+rVV10's least direct gap, at the zone-boundary point k = (0.5, 0.5, −0.5), is forbidden or nearly so: its Kane energy 2|p|²/m is under 0.01 eV. No transition at that point up to 3.0 eV higher has a mean Kane energy of 1 eV.", "Direct absorption that is under 1 per μm, but can still matter in a thick piece, begins at the least direct gap of 2.44 eV.", "Some polarisation reaches 1 per μm at 2.46 eV, but from 2.54 to 2.71 eV none does, and only at 2.87 eV do they all. The first polarisation lies at 30° from c and the last along b, 90° apart. In between, the strongest absorption falls back to 0.32 per μm, at 2.61 eV.", "Up to 9 eV, the mean ε₂, smoothed by 0.1 eV, has peaks of 0.29 at 3.0 eV, 4.7 at 5.4 eV and 5.0 at 7.1 eV.", "The mean index rises by 0.0583 from 656 to 486 nm, for an Abbe number of 19.2, which doesn't count, since the crystal absorbs at or near those wavelengths.", "Sunlight (AM1.5G) offers 7.4 mA/cm² above the band gap of 2.41 eV, of which a film 500 nm thick on a mirror, with no reflection at its front, absorbs 4.0. With only the radiative loss of a perfect absorber with that gap, a film's efficiency would be 7.8%. That is as uncertain as the absorption near the edge.", "The shift exceeds the gap that it corrects, so the strength of the absorption near the edge is uncertain. Where that absorption is strong, the index is uncertain too, even at long wavelengths. In a magnet one shift for all transitions is crude, and those within an ion's own shell, which colour many such crystals, are missing. With Pa, spin–orbit coupling could lower the edge by anything from almost nothing to about 1.2 eV, and no value from this spectrum is corrected for that. If p, d or f levels of Pa form a band edge, spin–orbit coupling mixes them, which can brighten a weak or forbidden transition, though not one that parity forbids, and can shrink the spread between polarisations. r²SCAN+rVV10 misplaces the f levels of Pa, so the transitions from or to them are unreliable.", "A weaker band lies below the main absorption, and the onset at 1 per μm may be either's.", "The remaining notes are on the crystal's structure and ground state.", "The ground state's moments on protactinium are the spins alone, without the orbital moments that spin–orbit coupling brings. The real moments on protactinium, and their order, may be quite different, or they may vanish."]}, "run_times": {"this_property": ["HSE06 single point with band energies, 2 runs (12 atoms, 3×3×3 k-mesh, bands at 5 k-points, spin-polarised): 4.3 to 4.4 min each on 16 vCPUs (AMD EPYC).", "PBEsol+U single point, 2 runs (12 atoms, 8 k-points, spin-polarised): 41 s to 5.0 min each on 4 vCPUs (Intel Xeon).", "PBEsol+U search for the lowest filling of the orbitals (12 atoms, 8 k-points, spin-polarised, light settings): 3.2 min on 4 vCPUs (Intel Xeon).", "r²SCAN+rVV10 single point with independent-particle optics, 2 runs (12 atoms, 100 k-points, spin-polarised): 49 s (1 k-point for the optics, 44 empty bands) and 15 min (93 empty bands, k·p interpolation between the k-points) on 16 vCPUs.", "Together these used 7.2 vCPU-hours."]}}